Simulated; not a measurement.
{"formula": "Cu3AsS4", "space_group": "I-42m", "property": "point defect", "of": {"defect": "Si on As's site"}, "method": {"name": "r²SCAN supercell at one k-point, searched from several starting structures in PBEsol, corrected for its size, and set against HSE06's band edges", "program": "VASP 6.6.1, with our DFT code for the band edges and the permittivity, and pydefect 0.10.1 for the correction", "known_error": "Twenty-four acceptors' levels were 0.26 eV from measured ones on average, and mostly too deep; formation energies were 0.5 eV off for Schottky and Frenkel pairs, nearly all in halides, and a like calculation of neutral oxygen vacancies was 0.8 eV off; those tests had no host whose gap r²SCAN closes."}, "notes": ["The remaining notes are on the crystal's structure and ground state.", "r²SCAN puts Cu's and Ag's filled d levels too high, so such a compound's gap is typically 0.6 to 1.1 eV too narrow, and can close."], "caution": "Some of these results are doubtful; see the notes after them.", "structure": {"cell": {"a": 5.259, "c": 10.481}, "sites": [["Cu", "2a", 0, 0, 0], ["Cu", "4d", 0, 0.5, 0.25], ["As", "2b", 0, 0, 0.5], ["S", "8i", 0.2531, 0.2531, 0.1258]], "relaxed_in": "r²SCAN", "starting_structure": "a calculated one from the Materials Cloud three-dimensional crystals database, as copied in the data set Massive Atomic Diversity"}, "values": {"host_band_gap_eV": 0.73, "stable_charges": [0, -1], "further_charges_may_be_stable": true, "transition_levels": [{"charges": "0/-1", "above_valence_band_eV": null, "below_conduction_band_eV": null}], "formation_energy_with_fermi_level_at_valence_band_top_eV": {"0": null, "-1": 0.31}, "formation_energy_with_fermi_level_in_mid_gap_eV": -0.06, "growth_for_these_energies": {"favours_the_defect": "most", "chemical_potentials_from_elements_at_0_K_eV": {"Si": -2.53, "As": -0.7}, "in_equilibrium_with": ["the phases into which the crystal would decompose, in its place", "solid Cu₃SiS₄ from Alexandria"]}}, "ground_state": {"method": "r²SCAN", "program": "our DFT code", "energy_above_hull_meV_per_atom": 22, "magnetic_order": "none"}, "notes_on_the_results": {"notes": ["Charges from +1 to −1 were calculated, in a supercell of 48 atoms whose images lie 9.8 Å apart. There, at one mean-value k-point, away from Γ, VASP relaxed six defect structures with PBEsol, and then, with r²SCAN, the best at each charge that the defect held. A relaxation stops, often at its first step in the second functional, once it is predicted to gain under 4 meV more in the first or 8 meV in the second, and that gain is counted. One that runs out of steps may have up to 50 meV left. The size correction (after Kumagai and Oba) uses a static permittivity of 15.9 to 16.4 by axis, from our DFT code's perturbation theory with r²SCAN. That functional gives this crystal next to no gap, so the permittivity is a rough one, from a coarse k-mesh that avoids the points of high symmetry.", "Aligned by the mean electrostatic potential, HSE06's valence-band top lies 0.61 eV below r²SCAN's, and its conduction-band bottom 0.10 eV above r²SCAN's, whose gap is 0.01 eV with the supercell's settings. Since its bands meet or nearly do, r²SCAN's edges needn't be the same states as HSE06's, so whatever rests on them is rough. Unless it is said below, a deep level stays put while those edges move, so its depth changes by that edge's shift.", "The level (0/−1) isn't settled: at a charge of 0, not every starting structure settled in the search for a distortion that traps its hole. It isn't known whether the defect can turn positive.", "At a charge of −1, it has 4 S at 2.16 Å, where As had 4 S at 2.26 Å.", "These energies put the crystal 22 meV per atom above its competing phases of other formulas, which is within the functional's error, so it is taken as level with them, which narrows the chemical potentials' range or fixes them.", "These further numbers aren't settled. With a calculated band mass of 0.5 free-electron masses, a hydrogen-like model would bind the hole at a charge of 0 by roughly 0.026 eV.", "These numbers aren't settled, and are only for information. With the Fermi level at the valence-band top, the formation energy came out at 0.28 eV or less at a charge of 0. A bound isn't a run's energy, but that of the next charge with a weakly bound carrier added.", "With the Fermi level less than 0.42 eV below the conduction-band bottom its energy is below zero, so it would form until it had pushed the Fermi level back.", "With so narrow a gap in r²SCAN the bands are far from parabolic, so the band mass is rough, and so is a shallow level's depth. Only the nearest neighbours are listed, so longer bonds may be left out."]}, "run_times": {"this_property": ["Our DFT code, r²SCAN single point, 2 runs (8 atoms): 7 s (75 k-points) and 11 s (245 k-points) on 4 vCPUs (AMD EPYC).", "Our DFT code, r²SCAN single point with band energies, 3 runs (8 atoms, 147 k-points): from 12 s (bands at 4 k-points) to 22 s (bands at 90 k-points) on 4 vCPUs (AMD EPYC), summing to 47 s.", "Our DFT code, r²SCAN single point with band energies (8 atoms, 147 k-points, bands at 463 k-points): 17 s on 16 vCPUs (AMD EPYC).", "Our DFT code, HSE06 single point with band energies, 2 runs (8 atoms, 5×5×5 k-mesh): 54 s (bands at 3 k-points) and 58 s (bands at 4 k-points) on 16 vCPUs (AMD EPYC).", "Our DFT code, HSE06 single point (8 atoms, 5×5×5 k-mesh): 28 s on 16 vCPUs (AMD EPYC).", "Our DFT code, r²SCAN DFPT permittivity and Born charges with their ground state (8 atoms, 75 k-points): 3.4 min on 4 vCPUs (AMD EPYC).", "Our DFT code, r²SCAN DFPT Γ-point phonons with their ground state (8 atoms, 75 k-points): 24 min on 4 vCPUs (AMD EPYC).", "pydefect, finite-size charge corrections, 5 runs: 2 to 4 s each on 4 vCPUs, summing to 14 s.", "Its runs, timed or not, include those on the perfect crystal, and any on an element, but not those behind its hull of competing phases."]}}